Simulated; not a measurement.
{"formula": "BaCdGeSe4", "space_group": "Ama2", "property": "effective masses", "method": {"name": "r²SCAN+rVV10 without spin–orbit coupling or phonons, as the bare bands' conductivity masses, averaged over each edge's carriers at 300 K", "program": "The DFT code and BoltzTraP2 26.3.1", "known_error": "In our tests against HSE06 with spin–orbit coupling, r²SCAN's mean masses were 8% off for the electrons of 12 semiconductors and 13% off for the holes of nine, which were mostly too light."}, "notes": ["A carrier's mass is the harmonic mean over directions.", "The distance to the next band is the least at one k-point, among the states within 0.1 eV of the edge.", "Coordinates of k are in the reciprocal axes of the conventional cell.", "The remaining notes are on the crystal's structure and ground state.", "The gap in r²SCAN+rVV10 is typically 20 to 30% too narrow, by our tests."], "caution": "Some of these results are doubtful; see the notes after them.", "structure": {"cell": {"a": 11.254, "b": 10.995, "c": 6.738}, "sites": [["Ba", "4a", 0, 0, 0], ["Cd", "4b", 0.25, 0.1644, 0.4296], ["Ge", "4b", 0.25, 0.2818, 0.985], ["Se", "4b", 0.25, 0.0984, 0.7964], ["Se", "4b", 0.25, 0.4382, 0.7518], ["Se", "8c", 0.0828, 0.2702, 0.1989]], "relaxed_in": "r²SCAN+rVV10", "starting_structure": "a calculated one, made by putting other elements into a structure from the Materials Project or the Crystallography Open Database and relaxing it with the learned potential PET-OMat"}, "values": {"electron_mass_mₑ": 0.48, "electron_masses_by_direction_mₑ": {"along a": 0.45, "along c": 0.48, "along b": 0.52}, "electron_density_of_states_mass_mₑ": 0.47, "effective_density_of_conduction_states_at_300_K_per_cm3": 8e+18, "conduction_bottom_at": "zone-boundary point k = (0, 1, 0)", "distance_to_the_next_conduction_band_eV": 0.73, "hole_mass_mₑ": 0.94, "hole_masses_by_direction_mₑ": {"along b": 0.63, "along a": 1.2, "along c": 1.3}, "hole_density_of_states_mass_mₑ": 1.3, "effective_density_of_valence_states_at_300_K_per_cm3": 3.9e+19, "valence_top_at": "zone-boundary point k = (0, 1, 0)", "distance_to_the_next_valence_band_eV": 0.03}, "ground_state": {"method": "r²SCAN+rVV10", "program": "dft", "energy_above_hull_meV_per_atom": 0, "magnetic_order": "none"}, "notes_on_the_results": {"notes": ["With spin–orbit coupling the valence top is at Γ, so the holes' masses may differ from these."]}, "run_times": {"this_property": ["r²SCAN+rVV10 single point with band energies (14 atoms, 24 k-points, bands at 32 k-points): 15 s on 16 vCPUs (AMD EPYC).", "r²SCAN+rVV10 single point with band energies, 3 runs (14 atoms, 24 k-points): from 2.4 min (bands at 58 k-points) to 3.2 min (bands at 162 k-points) on 4 vCPUs (Intel Xeon), summing to 8.6 min.", "r²SCAN+rVV10 single point with band energies, 2 runs (14 atoms, 24 k-points, bands at 320 k-points): 5 s each on one H100 GPU.", "BoltzTraP2, band interpolation and Boltzmann transport (14 atoms, 6 bands, 479 irreducible k-points): 10 s on 4 vCPUs (Intel Xeon).", "Together these used 39 vCPU-minutes and 10 s of an H100."]}}